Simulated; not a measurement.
{"formula": "ZrCo6Sn6", "space_group": "P6/mmm", "property": "Mössbauer parameters", "of": {"nucleus": "119Sn"}, "method": {"name": "r²SCAN", "program": "dft", "known_error": "In our tests its isomer shifts missed 27 measured ones by 0.12 mm/s on average, and its splittings were typically a quarter off, and too large for tin(II)."}, "notes": ["The parameters are for atoms at rest. Velocities are for the γ ray of 23.87 keV. The splitting has the sign of eQVzz, for the excited level's tabulated quadrupole moment Q of −132 mb (Stone, IAEA, INDC(NDS)-0833, 2021). A site's number counts its element's sites in the structure's order.", "The hyperfine field rests on the calculated magnetic order, leaves out its orbital and dipolar parts, and isn't given as a value. At Sb in Pd₂MnSb it was 15% too large (Phys. Rev. C 13, OSTI 7362589).", "The isomer shift is against CaSnO₃ or SnO₂, from the density at the nucleus by a straight line that is fitted to the measured shifts of 27 sites. How well it ranks similar crystals hasn't been tested.", "Spin–orbit coupling is left out, which can move the gradients at and beside Sn. In our tests it moved some heavy elements' by next to nothing, and Bi's in Bi₂Se₃ by over half.", "The gradients are those of the magnetic state, whose order, uneven filling of the orbitals or slight distortion can give a site a gradient or an asymmetry that the structure's symmetry forbids.", "The remaining notes are on the crystal's structure and ground state.", "r²SCAN puts the magnetic metals Cr, Fe and Co too low in energy beside many of their compounds, so one that has been made can seem unstable, most of all where that element is among its competing phases. r²SCAN puts grey tin, the reference for Sn, about 0.1 eV per atom too far below white tin, the metal (against the real difference in Mehl et al., arXiv:2010.07168). So a metal's formation energy can be about 0.1 eV too high for each Sn atom, as our fit to measured intermetallics also finds, with a wide scatter. That changes its energy above the hull only where elemental Sn is a competing phase.", "r²SCAN can give a metal moments that are too large, or that the real one lacks, and can choose the wrong order."], "values": {"sites": {"Sn1": {"isomer_shift_mm_per_s": 1.47, "quadrupole_splitting_mm_per_s": 0.88, "Vzz_1e21_V_per_m2": -10.6, "asymmetry": 0, "Vzz_axis": "along c", "contact_hyperfine_field_T": null}, "Sn2": {"isomer_shift_mm_per_s": 1.72, "quadrupole_splitting_mm_per_s": 1.62, "Vzz_1e21_V_per_m2": -19.5, "asymmetry": 0, "Vzz_axis": "along c", "contact_hyperfine_field_T": null}, "Sn3": {"isomer_shift_mm_per_s": 1.76, "quadrupole_splitting_mm_per_s": 0.61, "Vzz_1e21_V_per_m2": -7.38, "asymmetry": 0, "Vzz_axis": "along c (along its bonds to Sn and Zr)", "contact_hyperfine_field_T": null}}, "mean_isomer_shift_mm_per_s": 1.65}, "structure": {"cell": {"a": 5.336, "c": 8.6}, "sites": [["Zr", "1a", 0, 0, 0], ["Co", "6i", 0.5, 0, 0.2482], ["Sn", "2c", "1/3", "2/3", 0], ["Sn", "2d", "1/3", "2/3", 0.5], ["Sn", "2e", 0, 0, 0.3326]], "relaxed_in": "r²SCAN", "starting_structure": "a guess, made by putting other elements into another crystal's structure, and relaxing or resizing it with learned potentials"}, "ground_state": {"method": "r²SCAN", "program": "dft", "energy_above_hull_meV_per_atom": 125, "magnetic_order": "antiferromagnetic"}, "notes_on_the_results": {"notes": ["At Sn1 the calculation gives a contact hyperfine field of size 5.6 T.", "At Sn2 the calculation gives a contact hyperfine field of zero.", "At Sn3 the calculation gives a contact hyperfine field of size 29.4 T.", "By Löwdin's projections, Sn1's valence shell holds 1.35 s and 3.09 p electrons, of which the p orbital along the axis of Vzz holds 1.13 electrons, and the two across it 0.98 each on average; Sn2's valence shell holds 1.44 s and 2.83 p electrons, of which the p orbital along the axis of Vzz holds 1.14 electrons, and the two across it 0.85 each on average; Sn3's valence shell holds 1.44 s and 2.95 p electrons, of which the p orbital along the axis of Vzz holds 0.98 electrons, and the two across it 0.99 each on average. These counts move charge from anions to cations, so they compare only between sites with like neighbours, and to about 0.03 electron. In our tests such counts followed large changes of a gradient, but not always those of about 10%. In a few test crystals an s electron was worth about +3.6 mm/s of shift, and a p electron −0.4."]}, "run_times": {"this_property": ["r²SCAN single point with electric field gradients, 2 runs (26 atoms, spin-polarised): 87 s (192 k-points) and 89 s (300 k-points) on 16 vCPUs (Intel Xeon).", "r²SCAN single point (26 atoms, 243 k-points, spin-polarised): 1.9 min on 16 vCPUs (Intel Xeon).", "Together these used 77 vCPU-minutes."]}}